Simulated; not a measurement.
{"formula": "AsS2", "space_group": "C2/m", "property": "electric field gradients and quadrupole couplings", "method": {"name": "r²SCAN+rVV10", "program": "dft", "known_error": "In our tests on 74 crystals, 83 quadrupole couplings of various elements lay typically 10% from the measured ones, and within 25% four times in five, though small ones can be far off."}, "notes": ["The gradients are for atoms at rest. Vzz is the tensor's principal value of largest size. A coupling is the size of eQVzz/h, for the isotope's tabulated quadrupole moment Q (Stone, IAEA, INDC(NDS)-0833, 2021). A site's number counts its element's sites in the structure's order.", "The remaining notes are on the crystal's structure and ground state.", "The gap in r²SCAN+rVV10 is typically 20 to 30% too narrow, by our tests."], "values": {"sites": {"As1": {"Vzz_1e21_V_per_m2": -16.5, "asymmetry": 0.1, "Vzz_axis": "towards a neighbouring S", "isotope": "75As", "quadrupole_coupling_size_MHz": 124, "highest_NQR_line_MHz": 62.2}, "As2": {"Vzz_1e21_V_per_m2": -16.1, "asymmetry": 0.11, "Vzz_axis": "along c (towards a neighbouring S)", "isotope": "75As", "quadrupole_coupling_size_MHz": 121, "highest_NQR_line_MHz": 60.7}, "S1": {"Vzz_1e21_V_per_m2": 11.1, "asymmetry": 0.18, "isotope": "33S", "quadrupole_coupling_size_MHz": 18.6, "highest_NQR_line_MHz": 9.36}, "S2": {"Vzz_1e21_V_per_m2": 12.0, "asymmetry": 0.08, "isotope": "33S", "quadrupole_coupling_size_MHz": 20.2, "highest_NQR_line_MHz": 10.1}, "S3": {"Vzz_1e21_V_per_m2": 18.7, "asymmetry": 0.21, "isotope": "33S", "quadrupole_coupling_size_MHz": 31.4, "highest_NQR_line_MHz": 15.8}, "S4": {"Vzz_1e21_V_per_m2": 19.0, "asymmetry": 0.09, "isotope": "33S", "quadrupole_coupling_size_MHz": 32.0, "highest_NQR_line_MHz": 16.0}}}, "structure": {"cell": {"a": 14.67, "b": 3.686, "c": 11.421, "beta": 123.25}, "sites": [["As", "4i", 0.1286, 0, 0.4382], ["As", "4i", 0.1812, 0, 0.0598], ["S", "4i", 0.1718, 0, 0.8567], ["S", "4i", 0.2917, 0, 0.643], ["S", "4i", 0.4161, 0, 0.4415], ["S", "4i", 0.4691, 0, 0.0624]], "relaxed_in": "r²SCAN+rVV10", "starting_structure": "a guess, made by putting other elements into another crystal's structure, and relaxing or resizing it with learned potentials"}, "ground_state": {"method": "r²SCAN+rVV10", "program": "dft", "energy_above_hull_meV_per_atom": 59, "magnetic_order": "none"}, "notes_on_the_results": {"notes": ["By Löwdin's projections, As1's p orbital along the axis of Vzz holds 0.96 electrons, and the two across it 0.84 each on average; As2's p orbital along the axis of Vzz holds 0.96 electrons, and the two across it 0.84 each on average. These counts move charge from anions to cations, so they compare only between sites with like neighbours, and to about 0.03 electron. In our tests an imbalance of under 0.2 electron followed the gradient poorly.", "The remaining notes are on the crystal's structure and ground state.", "Another structure of this formula, one from OQMD in space group C2, lies 44 meV per atom below the crystal.", "Another structure of this formula, one from the Materials Project in space group P2_1, whose strongest bonds, judged by their lengths, form chains, lies 41 meV per atom below the crystal."]}, "run_times": {"this_property": ["r²SCAN+rVV10 single point with electric field gradients (12 atoms, 144 k-points): 7 s on 16 vCPUs (AMD EPYC).", "r²SCAN+rVV10 single point (12 atoms, 144 k-points): 9 s on 16 vCPUs (AMD EPYC).", "Together these used 4.3 vCPU-minutes."]}}